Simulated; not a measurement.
{"formula": "CsTmZnTe3", "space_group": "Cmcm", "property": "lattice thermal conductivity", "of": {"temperature_K": 300}, "method": {"name": "the phonons' Boltzmann equation with three-phonon, four-phonon and isotope scattering, and wave-like tunnelling between branches, on forces from r²SCAN+rVV10", "program": "Our DFT code, phono3py 4.13 and FourPhonon 1.3, with our own scripts for the force constants", "known_error": "In our test of r²SCAN near 300 K on 44 crystals that are bonded in three dimensions, it lay typically 13% above single crystals' measured values and 50% above polycrystals', and one in ten was off by a factor of 2."}, "notes": ["The conductivity is a mean over directions, for the perfect lattice as it is at 0 K, whether or not that survives to this temperature.", "The force constants were fitted to the forces in 118 randomly displaced supercells, with Born charges found by perturbation theory in our DFT code with r²SCAN.", "The strongest bonds set the cubic forces' share, which says little of a loosely held atom.", "The carriers' medians are weighted by the heat that each mode carries, and that of the free path needn't be the product of the other two. These medians follow whichever modes still carry the heat, so more scattering can raise them.", "The carriers' speed along a direction is only its part that way, and the figures that name no direction are of the mean.", "Branches are counted from the lowest at each wavevector.", "The phonons' mesh has 750 wavevectors, and a listed mode's share of the heat is that of all its equivalent wavevectors together. The modes nearest Γ also stand for the longer waves that the mesh misses, so their shares, and those of the lowest frequencies, depend on the mesh.", "Tunnelling between branches is in the conductivity, and is left out of the shares of the heat and of the medians.", "The 4f levels of Tm, which scatter phonons and hold heat in a real crystal, are left out.", "An element's sites are numbered in the order in which the structure lists them.", "Wavevectors q are in the reciprocal axes of the conventional cell. After ≡ comes the shortest equivalent one.", "Our tests of these vibrations against measurement had no crystal with a partly filled 4f shell in the core.", "The values leave out spin–orbit coupling.", "The remaining notes are on the crystal's structure and ground state.", "Tm is calculated as trivalent, with its 4f electrons held in the core, so their moment and levels are left out. Its PAW file is pslibrary's, regenerated with an added f projector that was set by agreement with VASP.", "Tm's empty 4f level may really lie below the conduction band, and narrow the gap.", "The gap in r²SCAN+rVV10 is typically 20 to 30% too narrow, by our tests.", "With spin–orbit coupling a gap in r²SCAN+rVV10 is usually too narrow, so it needn't be nearer the real one than the gap without.", "The ground state's values with spin–orbit coupling are our DFT code's without it, plus the changes that VASP finds in r²SCAN, since our DFT code can't add it with our PAW files that hold 4f electrons in the core."], "caution": "The crystal's structure or ground state is in some doubt; see the notes after the results.", "structure": {"cell": {"a": 4.346, "b": 16.742, "c": 11.509}, "sites": [["Cs", "4c", 0, 0.2549, 0.25], ["Tm", "4a", 0, 0, 0], ["Zn", "4c", 0, 0.5401, 0.25], ["Te", "4c", 0, 0.9419, 0.25], ["Te", "8f", 0, 0.3784, 0.5547]], "relaxed_in": "r²SCAN+rVV10", "starting_structure": "a measured one from the Crystallography Open Database"}, "values": {"conductivity_W_per_m_K": 1.2, "conductivity_by_axis_W_per_m_K": {"a": 2.0, "b": 0.49, "c": 1.2}, "isotopically_pure_conductivity_W_per_m_K": 1.2, "conductivity_in_100_nm_grains_W_per_m_K": 0.97, "conductivity_by_axis_within_one_100_nm_grain_W_per_m_K": {"a": 1.5, "b": 0.39, "c": 0.99}, "frequency_below_which_heat_is_carried_in_100_nm_grains_cm-1": {"50%": 37, "90%": 85}, "percent_of_heat_by_the_lowest_three_branches_in_100_nm_grains": 48, "lattice_thermal_diffusivity_mm2_per_s": 1.1, "isochoric_heat_capacity_MJ_per_m3_K": 1.16, "heat_carriers": {"median_free_path_nm": 17, "median_speed_km_per_s": 1.4, "median_lifetime_ps": 12, "percent_of_heat_capacity_that_carries_half_the_heat": 2.3}, "heat_carriers_along_the_best_direction": {"median_speed_km_per_s": 1.2, "median_lifetime_ps": 13, "percent_of_heat_capacity_that_carries_half_the_heat": 1.6}, "heat_carriers_along_the_worst_direction": {"median_speed_km_per_s": 0.72, "median_lifetime_ps": 15, "percent_of_heat_capacity_that_carries_half_the_heat": 0.63}, "frequency_below_which_heat_is_carried_cm-1": {"50%": 33, "90%": 78}, "percent_of_heat_by_frequency_cm-1": {"0 to 20": 25, "20 to 40": 40, "40 to 60": 18, "60 to 80": 8, "80 to 100": 3, "100 to 120": 2, "over 120": 4}, "percent_of_heat_by_branch": {"1": 16, "2": 19, "3": 21, "4": 9, "5": 9, "6": 2, "7 to 36": 25}, "modes_that_carry_the_most_heat": [{"branch": 3, "at": "q = (1/15, 0, 0)", "equivalent_wavevectors": 2, "frequency_cm-1": 16, "speed_km_per_s": 3.0, "lifetime_ps": 90, "percent_of_heat": 3.7}, {"branch": 2, "at": "q = (1/15, 0, 1/5)", "equivalent_wavevectors": 4, "frequency_cm-1": 16, "speed_km_per_s": 1.9, "lifetime_ps": 51, "percent_of_heat": 1.5}, {"branch": 3, "at": "q = (0, 0, 1/5)", "equivalent_wavevectors": 2, "frequency_cm-1": 19, "speed_km_per_s": 2.9, "lifetime_ps": 32, "percent_of_heat": 1.4}, {"branch": 3, "at": "q = (1/15, 1/5, 1/5)", "equivalent_wavevectors": 8, "frequency_cm-1": 24, "speed_km_per_s": 2.6, "lifetime_ps": 16, "percent_of_heat": 1.4}, {"branch": 2, "at": "q = (0, 0, 1/5)", "equivalent_wavevectors": 2, "frequency_cm-1": 10, "speed_km_per_s": 1.7, "lifetime_ps": 88, "percent_of_heat": 1.4}, {"branch": 3, "at": "q = (1/15, 1/5, 0)", "equivalent_wavevectors": 4, "frequency_cm-1": 18, "speed_km_per_s": 2.8, "lifetime_ps": 23, "percent_of_heat": 1.4}, {"branch": 4, "at": "q = (2/15, 1/5, 1/5)", "equivalent_wavevectors": 8, "frequency_cm-1": 36, "speed_km_per_s": 2.5, "lifetime_ps": 19, "percent_of_heat": 1.3}, {"branch": 2, "at": "q = (1/15, 1/5, 1/5)", "equivalent_wavevectors": 8, "frequency_cm-1": 17, "speed_km_per_s": 1.9, "lifetime_ps": 27, "percent_of_heat": 1.3}], "heat_capacity_weighted_anharmonic_linewidth_percent_of_frequency": 2.1, "cubic_forces_at_classical_thermal_displacements_percent_of_harmonic": 22, "four_phonon_percent_of_heat_carrying_phonons_scattering": 11, "tunnelling_percent_of_conductivity": 6}, "ground_state": {"method": "r²SCAN+rVV10", "program": "our DFT code", "energy_above_hull_meV_per_atom": 0, "magnetic_order_without_4f_moments": "none"}, "notes_on_the_results": {"notes": ["The conductivity would be 13% higher without four-phonon scattering, and 2% lower in the relaxation-time approximation.", "Our own correction for the longest sound waves, which phono3py's mesh samples poorly, gives 9% of the conductivity.", "The grains' walls are taken to scatter every phonon. The conductivity in grains includes 0.07 W/(m K) of tunnelling, which was calculated again with the walls' scattering added to the modes' widths. The values by axis within one grain include tunnelling.", "Tunnelling isn't calculated again for the mean values without four-phonon scattering and with one isotope of each element, but is held at 0.07 W/(m K).", "By the fitted force constants, the lowest optical mode at Γ is 30 cm⁻¹, with 39% of its kinetic energy on Te (28% on Te2 and 11% on Te1), 31% on Tm and 30% on Cs; and the lowest mode of the waves that double the cell, at the zone-boundary point q = (1, 0, 0) ≡ (0, 1, 0), is 17 cm⁻¹, moving the atoms mostly along c, with 54% of its kinetic energy on Te (29% on Te2 and 25% on Te1) and 33% on Tm. Under 40 cm⁻¹ the fit can be off by tens of cm⁻¹, and can hide a weak instability. A mode can be low because its atoms are heavy, so these shares needn't show which atom is held most loosely.", "A separate calculation of its harmonic spectrum, by frozen waves, found no imaginary mode at its own wavevectors.", "The remaining notes are on the crystal's structure and ground state.", "The ground state's band edges weren't searched for again with spin–orbit coupling, so its gap with that may be too wide."]}, "run_times": {"this_property": ["Drawing of randomly displaced supercells: 1 s on 4 vCPUs (AMD EPYC).", "Our DFT code, r²SCAN+rVV10 single point, 122 runs: from 11 s (36 atoms, 8 k-points) to 49 s (60 atoms, 12 k-points) on 16 vCPUs, summing to 43 min.", "Our DFT code, r²SCAN DFPT permittivity and Born charges with their ground state (12 atoms, 48 k-points, 768-point k-mesh for the field's response in a reduced basis): 4.7 min on 16 vCPUs (AMD EPYC).", "phono3py and FourPhonon, phonon Boltzmann transport with three-phonon scattering and randomly sampled four-phonon processes, after a fit of force constants to given forces (12 atoms, 750 three-phonon q-points): 3.7 min on 16 vCPUs (AMD EPYC).", "Together these used 14 vCPU-hours."]}}